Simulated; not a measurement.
{"formula": "La(SeO3)F", "space_group": "P2_1/m", "property": "spin–orbit splittings at the band edges", "method": {"name": "r²SCAN with spin–orbit coupling", "program": "dft", "known_error": "In our tests on 11 semiconductors with no atom heavier than tellurium, r²SCAN's split-off energies were typically 5% under the measured ones (in Carrier and Wei, arXiv:cond-mat/0403409), while its gaps are usually too narrow, and its spin splittings have had only one test against measurement (Sakano et al., arXiv:1205.3005)."}, "notes": ["The bands, and so the gap, were made self-consistent with spin–orbit coupling, with no atom moved.", "The crystal has an inversion, which with time reversal keeps every level twofold, so no band's spins are split.", "Coordinates of k are in the reciprocal axes of the conventional cell.", "The remaining notes are on the crystal's structure and ground state.", "The gap in r²SCAN is typically 20 to 30% too narrow, by our tests."], "caution": "The crystal's structure or ground state is in some doubt; see the notes after the results.", "values": {"r²SCAN_gap_without_the_coupling_eV": 4.63, "r²SCAN_gap_with_the_coupling_eV": 4.62, "valence_top_at": "zone-boundary point k = (0.5, 0, 0)", "conduction_bottom_at": "zone-boundary point k = (0.5, 0, −0.5)", "valence_spin_splitting_meV": 0, "valence_spin_splitting_coefficient_α_eV_Å": 0, "conduction_spin_splitting_meV": 0, "conduction_spin_splitting_coefficient_α_eV_Å": 0}, "structure": {"cell": {"a": 4.693, "b": 7.404, "c": 6.8, "beta": 98.19}, "sites": [["La", "2e", 0.0505, 0.25, 0.146], ["Se", "2e", 0.8122, 0.25, 0.6496], ["O", "2e", 0.068, 0.25, 0.5017], ["O", "4f", 0.0816, 0.5791, 0.1847], ["F", "2e", 0.5515, 0.25, 0.1597]], "relaxed_in": "r²SCAN", "starting_structure": "a guess, made by putting other elements into another crystal's structure, and relaxing or resizing it with learned potentials"}, "ground_state": {"method": "r²SCAN", "program": "dft", "energy_above_hull_meV_per_atom": 57, "magnetic_order": "none"}, "notes_on_the_results": {"notes": ["Without the coupling, neither edge is a threefold level that lies clear of the other bands, so no split-off energy is given.", "The remaining notes are on the crystal's structure and ground state.", "Another structure of this formula, one from the Materials Project in space group P2_1/c, lies 53 meV per atom below the crystal."]}, "run_times": {"this_property": ["r²SCAN+SOC single point with band energies (12 atoms, 45 k-points, with a search for the band edges over many further k-points): 10 s on 16 vCPUs (AMD EPYC)."]}}